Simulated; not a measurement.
{"formula": "AuScTe2", "space_group": "Amm2", "property": "Bader charges", "method": {"name": "r²SCAN+rVV10, with Bader's analysis of the density", "program": "our DFT code", "known_error": "In our tests on over 100 crystals, our DFT code's and VASP's mean charges of an element differed by 0.01 e in the median, and by about 0.3 e at most, in perchlorates, where our DFT code's match a calculation with all the electrons."}, "notes": ["Sites are numbered by element in the order of the structure's list, and are given only where an element's atoms differ by 0.05 e or more.", "A Bader charge is not an oxidation state: in a salt it's usually smaller, and in an alloy it also counts how the atoms share the space.", "Our own script averages the atoms' charges, and gives any maximum of the density on a bond between two like atoms of a non-metal or metalloid to those atoms.", "Electrons between the atoms, as in an electride, count as an atom's unless the density has a maximum there.", "The values leave out spin–orbit coupling."], "structure": {"cell": {"a": 3.979, "b": 3.917, "c": 12.857}, "sites": [["Au", "2a", 0, 0, 0], ["Sc", "2b", 0.5, 0, 0.1814], ["Te", "2a", 0, 0, 0.77], ["Te", "2b", 0.5, 0, 0.5055]], "relaxed_in": "r²SCAN+rVV10", "starting_structure": "a calculated one from the Alexandria database"}, "values": {"mean_charges_e": {"Au": -0.46, "Sc": 1.66, "Te": -0.6}, "charges_of_unlike_sites_e": {"Te1": -1.0, "Te2": -0.2}, "mean_basin_volumes_Å3": {"Au": 23.1, "Sc": 12.1, "Te": 32.5}}, "ground_state": {"method": "r²SCAN+rVV10", "program": "our DFT code", "energy_above_hull_meV_per_atom": 82, "magnetic_order": "none"}, "run_times": {"this_property": ["Our DFT code, r²SCAN+rVV10 single point with Bader charges (4 atoms, 2,160 k-points): 15 s on 16 vCPUs (AMD EPYC)."]}}